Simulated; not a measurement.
{"property": "adsorption energy", "adsorbate": "AlMeCl2", "adsorbate_name": "dichloro(methyl)aluminium", "adsorbate_formula": "CH3AlCl2", "surface": "α-quartz SiO₂(0001) with 9.7 geminal silanols per nm²", "series": ["Adsorption of the methylaluminium chlorides on α-quartz SiO₂(0001) with 9.7 geminal silanols per nm², changing the number of Cl", "Adsorption of compounds of Al on α-quartz SiO₂(0001) with 9.7 geminal silanols per nm², changing the ligands", "Adsorption of AlMeCl2 on hydroxylated SiO₂, changing its form and face"], "definition": "The energy of the slab with one adsorbate, less those of the relaxed clean slab and the free adsorbate, so that a negative one means binding. It has no zero-point, thermal or spin–orbit term.", "method": "Plane-wave PAW DFT, with a dipole correction and Gaussian smearing of 0.01 eV, extrapolated to none. r²SCAN+rVV10 relaxed the slabs at a cutoff of 570 eV with the Γ point. rev-vdW-DF2, RPBE-D3, HSE06-D3 and ωB97M-V are self-consistent single points on those structures, at 510 eV (570 for ωB97M-V). D3 is the dftd3 library's, with zero damping for RPBE and Becke–Johnson damping for HSE06. The free adsorbate is in a box, at Γ. The DFT code's cutoffs are the middle of a smooth edge, and its single points have its search for lower electronic states. The slab's runs have no spin, and that with the adsorbate was tested for a magnetic state.", "slab": "The slab was cut from the bulk crystal, with five planes of Si. Its lowest layers are held at the bulk's places, and their cut bonds are capped with OH. Its top was annealed with the learned potential PET-MAD-S 1.6, and r²SCAN+rVV10 then chose among several forms. Its cell has 35 Si, 84 O and 28 H, and one adsorbate on one side, which is 0.70 per nm².", "search": "The learned potential PET-MAD with D3 and another learned potential proposed poses from 240 starts and 48 further moves. DFT took a few steps in 10 trials, and went on to relax 3. The search was for the whole molecule, and didn't look for its reactions, whose products may lie much lower. Starts were put in contact, so a barrier may lie between the gas and a structure here.", "known_errors": "Against 14 measured energies of small molecules on hydroxylated silica, r²SCAN+rVV10 failed our check. It missed them by 0.51 eV on average (95% of their mean), mostly binding too strongly, and changes between like cases by 0.30 eV (326%). The other methods' errors in the energies were 83% in rev-vdW-DF2, 78% in RPBE-D3, 101% in HSE06-D3 and 93% in ωB97M-V. All but one of those cases set a powder against the best site of a small patch of glass, which has deep hollows and strained Si. They leave out additions across a Si–O bond, by a rule made after the first results. On quartz, the one crystal, r²SCAN+rVV10's error was 5%. None of those adsorbates had Al or Cl. In 76 adsorptions of molecules on silicon and, less often, its oxide and nitride, mostly weak ones, the mean differences from our values corrected to CCSD(T) were 8% (0.05 eV) for r²SCAN+rVV10, 10% for rev-vdW-DF2, 12% for ωB97M-V, 15% for RPBE-D3 and 17% for HSE06-D3. In 70 random cases, two searches that were at least as thorough as this one differed by over 0.05 eV in five (by up to 1.2 eV, or about 50%), and in a sixth only one of them found a minimum with the molecule whole. So a lower structure is missed in a few per cent or more. In 25 cases, 1.3 to 2 times the area moved the energy by 0.02 eV on average (1%), and 0.19 at most. In 27 cases on nine crystalline faces, a slab half as thick again moved it by 0.01 eV on average (1%) and 0.08 at most, but on rutile TiO₂(110) the thickness moved it by up to 0.3 eV (12%).", "notes": ["The energies count from a single molecule, but its vapour can be largely dimers or larger clusters, from which it would bind less strongly."], "adsorption_energy_eV": {"r²SCAN+rVV10": -1.53, "rev-vdW-DF2": -1.31, "RPBE-D3": -1.2, "HSE06-D3": -1.52, "ωB97M-V": -1.49}, "agreement": "The 5 functionals agree on the sign. They span 0.33 eV, or 22% of r²SCAN+rVV10's value.", "log10_of_the_desorption_rate_per_s": {"about": "Only an estimate, which takes the binding energy for the barrier. Its prefactor of 1e16 per second is assumed, and could be off by two or three powers of ten. Each 0.1 eV of error in the energy is about another, and r²SCAN+rVV10 mostly binds too strongly, so the true rate is probably higher, and may lie outside the range. A reaction may come first.", "150 °C": {"r²SCAN+rVV10": -2, "range_over_the_functionals": [-2, 2]}, "300 °C": {"r²SCAN+rVV10": 3, "range_over_the_functionals": [3, 5]}}, "in_r²SCAN+rVV10": {"geometry": {"about": "A bond here is a distance within 0.4 Å of the sum of two covalent radii, or 0.3 Å with H.", "binding": "Its Al is bonded to 1 O of the surface. It accepts 1 hydrogen bond.", "bonds_to_the_surface": {"adsorbate Al (which had bonds to 1 C and 2 Cl) to surface O (which had bonds to 1 H and 1 Si)": {"ang": [1.9], "bond_index_ICOBI": [0.39]}}, "hydrogen_bonds_ang": [{"surface O–H···Cl": 2.16}], "height_of_its_lowest_Cl_over_the_outermost_O_ang": 1.96, "its_most_changed_bonds_free_and_adsorbed_ang": {"Al–Cl": [[2.087, 2.161], [2.087, 2.146]], "Al–C": [[1.923, 1.93]], "C–H": [[1.09, 1.094], [1.093, 1.094], [1.092, 1.092]]}, "angles_free_and_adsorbed_deg": {"at its bonded Al": [[116.7, 121.2, 122.1], [110.9, 117.4, 119.2]]}, "largest_move_in_the_slab_but_for_H_ang": {"O": 0.47}, "shortest_distance_to_its_periodic_images_ang": 8.65}, "parts_of_the_energy_eV": {"straining_the_slab": 0.52, "straining_the_adsorbate": 0.35, "joining_the_two_in_those_shapes": -2.4}, "rVV10's_term_within_the_whole_eV": -0.29, "bader_charges_e": {"net_on_the_adsorbate's_atoms": 0.05, "at_its_closest_bonds_before_and_after": {"adsorbate Al (which had bonds to 1 C and 2 Cl)": [2.39, 2.46], "surface O (which had bonds to 1 H and 1 Si)": [-1.47, -1.56]}}, "dipole_of_the_free_adsorbate_debye": 2.0, "shift_of_the_vacuum_level_on_adsorption_eV": 0.37, "structure": {"about": "In Å, from the slab's nearest atom, with z along the outward normal.", "cell_ang": [[12.878, 0.0, 0.0], [-6.439, 11.153, 0.0], [0.0, 0.0, 30.0]], "adsorbate": ["Al 0.31 0.27 1.85", "C -0.24 -1.33 2.79", "H -1.29 -1.57 2.58", "H -0.14 -1.23 3.87", "H 0.36 -2.19 2.49", "Cl -0.89 2.04 2.11", "Cl 2.40 0.76 1.77"], "nearest_atoms_of_the_slab": ["O 0.00 0.00 0.00", "H 0.26 2.77 0.45", "H -0.97 -0.01 -0.24", "H 1.43 -2.71 -0.26", "H 3.83 -1.32 0.03", "O 0.75 3.11 -0.33", "H 2.95 3.38 0.12", "Si 1.07 -0.60 -1.15", "H 5.10 0.62 -0.12", "O 2.23 0.42 -1.58", "O 1.85 -1.85 -0.52", "H -3.13 -1.00 -0.23", "O 1.06 -4.39 -0.07", "H 0.10 -4.58 -0.08", "O 4.78 -1.13 -0.05", "O -2.71 -0.14 -0.45", "O -3.52 -2.72 -0.09", "O 3.87 3.65 -0.03", "O 5.51 1.47 -0.35", "H -1.77 5.09 -0.08"]}}, "orbital_levels_from_the_vacuum_eV": {"about": "A thin slab's edges differ from a thick crystal's, and may be those of either face. An empty level within 1.2 eV of the vacuum is left out.", "r²SCAN+rVV10": {"clean_slab_over_the_whole_zone": {"highest_filled": -8.37, "lowest_empty": -1.91}, "free_adsorbate": {"highest_filled": -7.84, "lowest_empty": -1.33}, "with_the_adsorbate_on_the_mesh": {"highest_filled": -7.5, "lowest_empty": -2.27, "shares_of_those_on_the_adsorbate": [0.96, 0.01]}}, "HSE06": {"clean_slab_over_the_whole_zone": {"highest_filled": -9.29, "lowest_empty": -1.64}, "free_adsorbate": {"highest_filled": -8.48, "lowest_empty": -1.29}, "with_the_adsorbate_on_the_mesh": {"highest_filled": -8.13, "lowest_empty": -2.0, "shares_of_those_on_the_adsorbate": [0.96, 0.01]}}}, "runs_below": "They are those on the slab with its adsorbate, and any that ran out of memory. The references' had like inputs, and are left out with their warnings. The first steps were stopped after six on purpose, which the DFT code can call a failure.", "run_times": ["relaxations with a learned potential, and not DFT (154 atoms): 40 s on one shared H100.", "search for poses with the learned potential PET-MAD-S 1.6.0 and D3 (154 atoms): 1,623 s on 16 vCPUs (AMD EPYC).", "r²SCAN+rVV10 first steps from several poses in the DFT code, 3 runs (154 atoms): 266 to 427 s each on 8 vCPUs (AMD EPYC).", "r²SCAN+rVV10 relaxation (154 atoms): 102 s on 8 vCPUs (AMD EPYC).", "r²SCAN+rVV10 single point, 2 runs (154 atoms): 116 to 400 s each on 8 vCPUs (AMD EPYC, Intel Xeon).", "rev-vdW-DF2 and RPBE single points (154 atoms): 36 s on 8 vCPUs (AMD EPYC).", "HSE06 single point (154 atoms): 502 s on 8 vCPUs (Intel Xeon).", "run in the DFT code that needed more memory: 518 s on 8 vCPUs (AMD EPYC).", "ωB97M-V single point (154 atoms): 465 s on 16 vCPUs (AMD EPYC)."]}